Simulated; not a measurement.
{"material": "amorphous SiO₂/largely crystalline HfO₂ with an oxide layer of 50% Mo and 50% Tm", "family": "dipole layers between amorphous silica and largely crystalline hafnia", "design": {"dopant": "Mo", "codopant": "Tm", "share": 50}, "added_cations_1e14_per_cm2": {"Mo": 3.63, "Tm": 3.63}, "method": "Learned potentials made this structure. NEP89 quenched the two films, and PET-MAD relaxed them, and then, with every mass set to 25 u, melted the middle of the stack at 5000 K, held it at 3200 K for 4.5 ps, cooled it to 1400 K in 9 ps and then to 100 K, and relaxed it. r²SCAN in our DFT code at 500 eV (PAW, Γ point, dipole correction) then relaxed it for up to 12 steps, towards 0.12 eV/Å. Atoms tagged 0 stayed where the potentials put them, and those tagged 2 moved as one body. The undoped stacks' and crystalline oxides' values were calculated beforehand in our DFT code, with the same PAW files. A threshold shift is the vacuum step of a blank, which is the same stack with a layer of HfO₂, less this stack's. The learned potential is poor for open 4f shells, so it melted Lu in place of Tm, and only the DFT relaxation tells the two apart. There Tm is trivalent, with its 4f electrons held in the core, so their levels are left out of the gap.", "check_against_measurements": "This method missed its check: for six elements, differences between mean shifts were 0.32 V off, where 0.25 was allowed and predicting no change gives 0.44. That supports a large change's direction, and not its size. The other quantities are unchecked. No measured shift was compared for Mo. No measured shift was compared for Tm.", "limits": "There is no silicon channel, gate metal or fixed charge, and the layer was put at the interface by hand. The potentials have no explicit long-range electrostatics. PET-MAD's energies favour large dipoles more than r²SCAN's do, so it probably exaggerates differences between layers. The slab's free faces can set its gap. The melt's height is fixed by an assumed volume for each oxide, which the added thickness mostly repeats.", "note": "This is one small glass. Its step scatters from glass to glass by 0.6 to 1.2 V, depending on the layer, so only the mean of many is a prediction. A state's shares are as our DFT code divides it among the atoms, and another division would give other shares.", "caution": "Some of these results are doubtful; see the notes after them.", "zero_of_the_shifts": "The blank only adds HfO₂ to HfO₂, which should shift nothing, yet its vacuum step lies 0.26 ± 0.05 V from that of the stack with no layer, for an unknown cause. So the zero of these shifts is unsure by about that much, and those from the blank were mostly more negative than the measured ones. This layer's mean shift is negative from the blank and positive from the stack with no layer, so the calculation doesn't show which way it moves a threshold.", "threshold_shift_of_all_cells_V": {"mean": -0.023, "standard_error": 0.073, "cells": 126, "mean_from_the_stack_with_no_layer": 0.239}, "r2SCAN": {"vacuum_step_hafnia_less_silica_eV": -1.389, "slab_gap_eV": 2.565, "highest_filled_state_shares": {"Si": 0.0, "O": 0.95, "Hf": 0.04, "Tm": 0.01, "Mo": 0.01}, "lowest_empty_state_shares": {"Si": 0.0, "O": 0.38, "Hf": 0.03, "Tm": 0.01, "Mo": 0.58}, "threshold_shift_V": -0.084, "largest_force_left_eV_per_angstrom": 0.09, "dopants": {"Mo": {"effective_coordination_number": 4.0, "oxygen_bond_angstrom": 1.786, "share_of_its_oxygens_on_Si": 0.0, "share_of_its_oxygens_on_Hf": 0.44}, "Tm": {"effective_coordination_number": 5.85, "oxygen_bond_angstrom": 2.229, "share_of_its_oxygens_on_Si": 0.17, "share_of_its_oxygens_on_Hf": 0.62}}, "Si_O_Si_bridges": 47, "oxygens_on_one_Si": 2, "O_O_bonds": 0}, "structure_from_the_learned_potentials": {"cell_angstrom": [10.5, 10.5, 30.0], "elements": "Si Si O O O O O Si O O Si O O O Si O O O Si O O Si Si O O O O Si O O O O Si O Si O Si O Si O O O O O Si O Si Si Si O O Si Si O O O O O O Si O O O O O Si O Si Si O Si O O O O Hf O Hf Hf Hf O O O O O O Hf Hf Hf O O O Hf Hf Hf O O O O O Hf O O O O Hf Hf O O Hf O Hf O O O Hf Hf O O O Hf Hf O O Hf O Hf Hf O Hf O Hf O O O O O O O O O O O O O O O Tm O Mo O O Tm Tm O Tm O O O O O O O O Mo O Mo O Mo O", "tags": "00011101010000001100100100011011000111101101111110000000010110110001011022212212211211211212211211212222111122221212121212111122212211111111222211111111111111111111111111", "positions_angstrom": [[7.484, 8.54, 6.228], [7.099, 0.85, 6.217], [1.597, 6.34, 5.886], [5.771, 0.66, 11.963], [5.562, 4.285, 12.2], [8.341, 0.282, 11.492], [4.735, 9.194, 8.895], [2.34, 8.944, 11.89], [6.748, 2.186, 5.351], [0.331, 0.555, 10.93], [2.865, 2.581, 6.353], [6.34, 3.605, 7.461], [8.898, 7.745, 6.275], [1.711, 3.65, 5.917], [1.023, 4.974, 6.528], [5.766, 0.5, 7.117], [2.908, 4.787, 12.299], [8.175, 4.783, 11.97], [5.43, 6.338, 5.992], [4.28, 2.982, 5.713], [7.174, 2.587, 10.893], [6.027, 9.98, 8.367], [9.657, 0.68, 8.047], [10.071, 3.022, 11.474], [5.428, 6.012, 7.607], [2.886, 7.628, 7.843], [1.308, 4.886, 8.13], [4.069, 3.757, 11.833], [1.722, 6.13, 10.249], [9.919, 5.189, 6.336], [6.661, 0.361, 9.538], [0.282, 5.56, 12.376], [6.574, 5.019, 8.244], [10.076, 2.051, 8.841], [5.82, 3.424, 5.92], [1.725, 2.682, 10.183], [6.998, 0.979, 10.979], [3.77, 2.273, 12.438], [1.867, 5.901, 11.829], [6.456, 7.503, 5.562], [3.803, 1.075, 10.148], [9.857, 5.101, 9.973], [7.07, 8.876, 7.776], [2.232, 7.351, 12.412], [6.857, 4.132, 11.23], [6.566, 4.9, 9.84], [9.705, 4.589, 11.488], [4.192, 0.851, 11.736], [9.573, 9.987, 10.762], [3.097, 2.569, 7.953], [2.08, 8.963, 5.757], [1.762, 10.338, 6.587], [2.645, 7.499, 6.238], [8.332, 1.097, 7.237], [2.472, 10.2, 8.031], [7.482, 9.965, 5.417], [10.321, 6.966, 8.287], [2.444, 8.818, 10.255], [4.007, 6.961, 5.549], [0.562, 5.832, 9.179], [3.545, 9.973, 12.264], [2.395, 1.121, 5.832], [9.394, 9.998, 9.132], [4.058, 3.653, 10.198], [0.201, 0.15, 6.917], [9.241, 6.435, 7.165], [7.943, 5.784, 7.857], [0.264, 2.062, 10.347], [3.154, 8.936, 8.765], [9.708, 8.548, 11.423], [3.178, 2.458, 9.534], [5.884, 4.93, 5.264], [5.601, 4.259, 22.719], [5.603, 7.76, 22.713], [8.128, 0.766, 22.913], [10.496, 7.712, 20.656], [8.126, 7.764, 22.91], [4.344, 0.759, 24.297], [5.334, 0.729, 20.565], [9.594, 4.262, 24.308], [2.874, 7.756, 22.904], [4.209, 9.459, 20.843], [4.292, 2.484, 20.762], [0.354, 0.772, 22.715], [3.883, 7.81, 18.918], [1.452, 6.0, 21.087], [4.346, 4.257, 24.302], [7.796, 2.667, 19.252], [2.715, 9.514, 19.27], [5.634, 2.511, 24.676], [4.202, 6.122, 20.92], [0.35, 4.26, 22.725], [9.594, 7.763, 24.297], [7.942, 5.96, 19.355], [0.074, 4.237, 20.555], [3.195, 2.505, 24.731], [1.507, 9.555, 20.984], [1.407, 2.538, 21.024], [0.386, 9.514, 24.659], [8.385, 7.05, 14.405], [1.763, 9.51, 23.192], [0.352, 7.758, 22.715], [2.878, 0.762, 22.906], [3.196, 9.507, 24.717], [6.742, 6.011, 21.032], [0.183, 0.731, 20.676], [5.265, 4.282, 20.615], [5.784, 7.212, 15.733], [8.445, 6.018, 24.73], [9.598, 0.763, 24.3], [5.605, 0.77, 22.717], [1.758, 2.51, 23.205], [1.288, 7.716, 19.122], [5.634, 9.51, 24.664], [6.783, 2.545, 21.035], [7.01, 6.012, 23.202], [1.807, 9.662, 14.951], [8.126, 4.263, 22.922], [1.232, 0.867, 18.89], [3.196, 6.012, 24.728], [5.337, 7.798, 20.608], [7.013, 9.514, 23.2], [9.11, 4.294, 19.102], [5.762, 1.683, 15.165], [7.922, 9.399, 19.234], [9.426, 2.242, 20.394], [4.343, 7.757, 24.292], [1.758, 6.007, 23.204], [8.447, 9.513, 24.728], [2.758, 6.064, 19.465], [0.385, 6.014, 24.676], [7.01, 2.513, 23.207], [6.765, 9.484, 21.007], [9.18, 7.659, 19.007], [6.906, 0.742, 19.073], [0.981, 2.866, 17.241], [4.822, 9.971, 16.733], [0.179, 8.446, 15.2], [9.415, 9.579, 20.68], [7.838, 5.933, 17.142], [8.446, 2.512, 24.736], [5.634, 6.011, 24.669], [0.386, 2.509, 24.679], [2.875, 4.258, 22.919], [9.426, 5.99, 20.87], [1.61, 4.487, 15.2], [3.864, 0.621, 19.113], [2.841, 2.549, 19.121], [8.096, 8.658, 16.798], [10.431, 1.304, 17.347], [10.475, 5.956, 16.811], [6.657, 7.772, 19.053], [0.042, 8.235, 17.316], [3.966, 7.953, 16.615], [8.869, 2.112, 17.422], [10.172, 7.722, 13.292], [3.006, 0.828, 14.945], [3.878, 4.432, 19.141], [1.333, 4.552, 18.997], [2.061, 9.258, 17.17], [3.902, 2.362, 17.171], [6.592, 4.284, 19.06], [9.656, 10.232, 18.132], [2.676, 5.998, 17.233], [4.431, 1.096, 16.039], [3.113, 8.318, 14.815], [1.308, 4.832, 16.825], [0.224, 0.666, 15.773], [7.521, 7.205, 15.967], [1.187, 9.452, 12.942]]}, "structure_after_r2SCAN": {"cell_angstrom": [10.5, 10.5, 30.0], "elements": "Si Si O O O O O Si O O Si O O O Si O O O Si O O Si Si O O O O Si O O O O Si O Si O Si O Si O O O O O Si O Si Si Si O O Si Si O O O O O O Si O O O O O Si O Si Si O Si O O O O Hf O Hf Hf Hf O O O O O O Hf Hf Hf O O O Hf Hf Hf O O O O O Hf O O O O Hf Hf O O Hf O Hf O O O Hf Hf O O O Hf Hf O O Hf O Hf Hf O Hf O Hf O O O O O O O O O O O O O O O Tm O Mo O O Tm Tm O Tm O O O O O O O O Mo O Mo O Mo O", "tags": "00011101010000001100100100011011000111101101111110000000010110110001011022212212211211211212211211212222111122221212121212111122212211111111222211111111111111111111111111", "positions_angstrom": [[7.484, 8.54, 6.228], [7.099, 0.85, 6.217], [1.597, 6.34, 5.886], [5.831, 0.759, 11.972], [5.613, 4.276, 12.18], [8.379, 0.289, 11.473], [4.735, 9.194, 8.895], [2.398, 9.022, 11.88], [6.748, 2.186, 5.351], [0.369, 0.57, 10.892], [2.865, 2.581, 6.353], [6.34, 3.605, 7.461], [8.898, 7.745, 6.275], [1.711, 3.65, 5.917], [1.023, 4.974, 6.528], [5.766, 0.5, 7.117], [2.99, 4.89, 12.284], [8.21, 4.784, 11.957], [5.43, 6.338, 5.992], [4.28, 2.982, 5.713], [7.241, 2.607, 10.807], [6.027, 9.98, 8.367], [9.657, 0.68, 8.047], [10.102, 3.025, 11.476], [5.428, 6.012, 7.607], [2.886, 7.628, 7.843], [1.308, 4.886, 8.13], [4.106, 3.815, 11.8], [1.742, 6.171, 10.244], [9.919, 5.189, 6.336], [6.67, 0.343, 9.544], [0.328, 5.553, 12.354], [6.574, 5.019, 8.244], [10.076, 2.051, 8.841], [5.82, 3.424, 5.92], [1.746, 2.705, 10.177], [7.047, 1.006, 10.955], [3.778, 2.33, 12.388], [1.882, 5.948, 11.825], [6.456, 7.503, 5.562], [3.869, 1.129, 10.118], [9.889, 5.094, 9.971], [7.07, 8.876, 7.776], [2.17, 7.428, 12.431], [6.906, 4.136, 11.208], [6.576, 4.921, 9.837], [9.742, 4.595, 11.49], [4.254, 0.916, 11.704], [9.62, 9.997, 10.754], [3.097, 2.569, 7.953], [2.08, 8.963, 5.757], [1.762, 10.338, 6.587], [2.645, 7.499, 6.238], [8.332, 1.097, 7.237], [2.472, 10.2, 8.031], [7.482, 9.965, 5.417], [10.321, 6.966, 8.287], [2.47, 8.829, 10.258], [4.007, 6.961, 5.549], [0.579, 5.844, 9.18], [3.65, 10.008, 12.204], [2.395, 1.121, 5.832], [9.405, 9.992, 9.127], [4.064, 3.722, 10.167], [0.201, 0.15, 6.917], [9.241, 6.435, 7.165], [7.943, 5.784, 7.857], [0.287, 2.081, 10.334], [3.154, 8.936, 8.765], [9.819, 8.582, 11.446], [3.201, 2.501, 9.53], [5.884, 4.93, 5.264], [5.719, 4.805, 22.667], [5.722, 8.306, 22.661], [8.247, 1.312, 22.862], [10.621, 8.25, 20.61], [8.244, 8.31, 22.858], [4.463, 1.306, 24.245], [5.436, 1.273, 20.516], [9.712, 4.808, 24.256], [2.993, 8.302, 22.852], [4.337, 9.972, 20.77], [4.408, 3.033, 20.696], [0.472, 1.318, 22.663], [4.018, 8.303, 18.848], [1.573, 6.529, 21.027], [4.464, 4.804, 24.25], [7.925, 3.202, 19.221], [2.873, 10.005, 19.188], [5.753, 3.058, 24.624], [4.301, 6.654, 20.867], [0.468, 4.806, 22.674], [9.713, 8.309, 24.245], [8.075, 6.501, 19.306], [0.204, 4.767, 20.507], [3.313, 3.052, 24.679], [1.65, 10.134, 20.889], [1.537, 3.056, 20.978], [0.504, 10.06, 24.608], [8.582, 7.18, 14.38], [1.881, 10.056, 23.14], [0.47, 8.304, 22.663], [2.997, 1.309, 22.854], [3.314, 10.054, 24.666], [6.859, 6.562, 20.976], [0.322, 1.285, 20.614], [5.392, 4.823, 20.565], [5.961, 7.741, 15.584], [8.563, 6.564, 24.678], [9.716, 1.31, 24.248], [5.723, 1.316, 22.665], [1.877, 3.056, 23.153], [1.414, 8.254, 19.078], [5.752, 10.057, 24.612], [6.895, 3.087, 20.998], [7.129, 6.558, 23.15], [1.908, 10.035, 14.895], [8.244, 4.809, 22.87], [1.288, 1.535, 18.75], [3.314, 6.559, 24.676], [5.461, 8.312, 20.553], [7.131, 10.06, 23.148], [9.237, 4.82, 19.076], [5.8, 2.133, 15.056], [8.049, 9.967, 19.274], [9.536, 2.774, 20.378], [4.461, 8.303, 24.24], [1.876, 6.553, 23.152], [8.565, 10.059, 24.676], [2.867, 6.567, 19.395], [0.503, 6.56, 24.624], [7.129, 3.06, 23.155], [6.879, 10.031, 20.991], [9.281, 8.233, 18.995], [7.008, 1.282, 19.055], [0.968, 3.502, 16.957], [4.937, 10.457, 16.701], [0.326, 8.794, 15.183], [9.55, 10.127, 20.698], [7.866, 6.372, 17.151], [8.565, 3.058, 24.684], [5.752, 6.557, 24.617], [0.505, 3.056, 24.627], [2.993, 4.805, 22.867], [9.556, 6.531, 20.813], [1.424, 5.42, 15.015], [3.952, 1.157, 19.073], [2.974, 3.112, 19.044], [8.356, 9.037, 16.58], [10.507, 1.868, 17.277], [10.52, 6.544, 17.008], [6.786, 8.344, 19.01], [0.119, 8.822, 17.294], [4.148, 8.41, 16.554], [8.922, 2.633, 17.365], [10.397, 7.843, 13.339], [3.09, 1.214, 14.859], [4.041, 4.981, 19.06], [1.47, 5.007, 18.954], [2.202, 9.758, 17.101], [3.941, 2.841, 17.054], [6.725, 4.808, 19.033], [9.73, 10.795, 18.142], [2.768, 6.473, 17.157], [4.492, 1.547, 15.959], [3.225, 8.7, 14.769], [1.318, 5.426, 16.71], [0.316, 1.074, 15.773], [7.687, 7.573, 15.876], [1.289, 9.635, 12.902]]}, "notes_on_the_results": {"known_limit": "Where our DFT code holds a lanthanide's 4f shell in the core, it uses pslibrary's PAW files with an added f projector. That projector was set by agreement with VASP, so a repeat in VASP isn't wholly independent. "}, "run_times": ["melt and quench of 2 cells with the learned potential PET-MAD, 64 runs (170 atoms): 2,460 to 6,256 s each on 4 vCPUs (AMD EPYC, Intel Xeon).", "r²SCAN relaxation in our DFT code, 127 runs (170 atoms): 142 to 1,276 s each on 16 vCPUs (AMD EPYC, Intel Xeon).", "HSE06 single point in our DFT code, 4 runs (170 atoms): 620 to 1,234 s each on 16 vCPUs (AMD EPYC, Intel Xeon)."]}